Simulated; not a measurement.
{"formula": "TlCrO4F", "space_group": "C2/m", "property": "band gap", "method": {"name": "HSE06, without phonons or spin–orbit coupling, but for the values that name the coupling", "program": "dft", "known_error": "We have no test on chromates, and in our tests on 35 oxides of other early transition metals with wide gaps, HSE06 lay 1.0 eV above the measured edge of absorption on average."}, "notes": ["The chromate ion also absorbs light below this gap, by an excitation within the ion, so the gap is no edge of absorption.", "HSE06's band edges were sought on its k-mesh, at points where the ground state's bands lie at or near their edges, and where its own levels pointed to a narrower gap. So a place that symmetry doesn't fix is usually taken from those bands, and is only rough.", "The change that spin–orbit coupling makes to the gap is from HSE06 made self-consistent with it.", "Coordinates of k are in the reciprocal axes of the conventional cell."], "structure": {"cell": {"a": 8.56, "b": 7.032, "c": 8.793, "beta": 119.84}, "sites": [["Tl", "4i", 0.1705, 0, 0.2175], ["Cr", "4i", 0.3412, 0, 0.6788], ["O", "4i", 0.178, 0, 0.472], ["O", "4i", 0.4677, 0, 0.3188], ["O", "8j", 0.1759, 0.3121, 0.2202], ["F", "4i", 0.1248, 0, 0.9492]], "relaxed_in": "r²SCAN", "starting_structure": "a calculated one from the Alexandria database"}, "values": {"band_gap_eV": 3.21, "gap_type": "indirect", "valence_top_at": "near k = (0, 0.44, 0)", "conduction_bottom_at": "near k = (0.33, 0, 0.27)", "least_direct_gap_eV": 3.37, "least_direct_gap_at": "zone-boundary point k = (0, 0, 0.5)", "band_gap_with_spin_orbit_eV": 3.21, "least_direct_gap_with_spin_orbit_eV": 3.38}, "ground_state": {"method": "r²SCAN", "program": "dft", "energy_above_hull_meV_per_atom": 39, "band_gap_eV": 2.23, "band_gap_with_spin_orbit_eV": 2.23, "magnetic_order": "none"}, "run_times": {"this_property": ["HSE06 single point with band energies, 2 runs (14 atoms): 10 s (18 k-points, bands at 2 k-points) and 27 s (48 k-points, bands at 5 k-points) on 16 vCPUs (Intel Xeon).", "HSE06+SOC single point with band energies (14 atoms, 18 k-points, bands at 2 k-points): 1.7 min on 16 vCPUs (Intel Xeon).", "Together these used 37 vCPU-minutes."]}}